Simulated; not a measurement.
{"formula": "Er2Rh3Si", "space_group": "R-3m", "property": "surface energy and work function", "of": {"face": "(0 1 -1 2)", "termination": "half a plane of RhSi, with Er at 0.95 Å beneath it as cut"}, "method": {"name": "r²SCAN on a slab", "program": "our DFT code", "known_error": "In our r²SCAN tests, work functions were 0.2 eV too low on average and up to 0.7 (37 faces of 16 crystals), and five elements' mean surface energies within 21% of measurement; compounds' are untested."}, "notes": ["The surface stress is rough: in our test on one face of a metal, it went from 0.8 to 1.9 N/m with the mesh and the thickness.", "The cut leaves half of one plane on each side, and a face that ends in a whole plane can have very different values.", "The cut breaks 25.5 Er–Rh (2.82 to 3.14 Å), 10.9 Er–Si (3.22 Å), 7.3 Er–Er (2.98 to 3.30 Å), 7.3 Rh–Rh (2.76 Å) and 7.3 Rh–Si (2.49 Å) bonds per nm², for the two new faces together.", "The slab is bare and stoichiometric. A learned potential (PET-OMat) chose its cut and starting positions, from which r²SCAN relaxed it. A reconstruction may have been missed, and no other thickness was tried.", "The remaining notes are on the crystal's structure and ground state.", "Er is calculated as trivalent, with its 4f electrons held in the core, so their moment and levels are left out. Its PAW file is pslibrary's, regenerated with an added f projector that was set by agreement with VASP."], "structure": {"cell": {"a": 5.521, "c": 11.462}, "sites": [["Er", "6c", 0, 0, 0.3701], ["Rh", "9d", 0.5, 0, 0.5], ["Si", "3a", 0, 0, 0]], "relaxed_in": "r²SCAN", "starting_structure": "a calculated one from the Materials Project", "slab": {"atoms": 48, "thickness_A": 14.7, "surface_cell": {"a": 4.98, "b": 11.04, "gamma": 90.0}}}, "values": {"surface_energy_J_per_m2": 1.69, "work_function_eV": 3.75, "tensile_surface_stress_averaged_over_directions_N_per_m": 2.4, "outer_atoms_move_out_from_slab_middle_A": {"Rh": -0.14, "Si": -0.22}}, "ground_state": {"method": "r²SCAN", "program": "our DFT code", "energy_above_hull_meV_per_atom": 10, "magnetic_order_without_4f_moments": "none"}, "notes_on_the_results": {"notes": ["Another cut of this face gives 1.7 J/m², as the mean of its two sides."]}, "run_times": {"this_property": ["The learned potential PET-OMat, first guess at the structure, which DFT may not use (6 atoms): 19 s on 4 vCPUs (Intel Xeon).", "The learned potential PET-OMat, screening and relaxations of candidate slabs, 3 runs (at most 112 atoms): from 50 s (1 face) to 2.4 min (12 faces) on 16 vCPUs (AMD EPYC), summing to 4.3 min.", "Our DFT code, r²SCAN relaxation in a fixed cell, 6 runs (cell with vacuum): from 40 s (24 atoms, 49 k-points, 6 steps) to 4.2 min (48 atoms, 28 k-points, 7 steps) on 16 vCPUs, summing to 10 min.", "Our DFT code, r²SCAN single point, 9 runs: from 19 s (24 atoms, 100 k-points, cell with vacuum) to 2.0 min (48 atoms, 66 k-points, cell with vacuum) on 16 vCPUs, summing to 8.4 min.", "Our DFT code, r²SCAN single point, 3 runs (6 atoms): from 38 s (1,700 k-points) to 69 s (1,980 k-points) on 4 vCPUs (AMD EPYC), summing to 2.5 min.", "Together these used 6.3 vCPU-hours.", "These runs were for 6 cuts of its faces together."]}}